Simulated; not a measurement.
{"formula": "RbMnF4·H2O", "space_group": "C2/c", "property": "dielectric response", "method": {"name": "r²SCAN+U (U = 1.7 eV on Mn) finite displacements for the vibrations and the Born charges, by forces and Berry phases, and HSE06 perturbation theory for the electronic permittivity, at 0 K, in its magnetic order", "program": "dft", "known_error": "In our tests of this method on magnetic insulators in which HSE06 gave a value, most of them with a U, the electronic permittivity was typically 5% from the measured one (12 crystals, whose mean errors reached 10%), and the static one typically 7% (15, many measured at room temperature, whose mean errors reached 21%), but no tested crystal was molecular or hydrogen-bonded."}, "notes": ["Perturbation theory here doesn't take r²SCAN with spin, so the electronic permittivity is HSE06's, on the same structure.", "Harmonic stretches of bonds to H lie several per cent above the real ones.", "Any group that turns in the real crystal, and would add to the static permittivity, is held here in one orientation.", "The indices and the reflectance, at normal incidence, hold well below the gap and above the vibrations, and the polarisability is by Clausius and Mossotti's relation. A single permittivity is a mean over directions, and the single index and the reflectance follow from the mean electronic permittivity. The principal indices are listed lowest first, and the birefringence is their spread.", "Tensors have x along a and y in the plane of a and b, and a Born tensor is that of the atom at its site's listed position, with a row for each direction of the field. An element's sites are numbered in the structure's order.", "The listed frequencies are harmonic, at Γ and transverse, with each degenerate set given once. Stability away from Γ wasn't calculated.", "The remaining notes are on the crystal's structure and ground state.", "In our tests on five chlorides and bromides, the gap in r²SCAN with a U was up to 1.5 eV too narrow. We have tested no fluoride, whose gap may be several eV too narrow.", "r²SCAN+U can choose the wrong magnetic order, or give one to a crystal that really has none."], "structure": {"cell": {"a": 13.771, "b": 6.502, "c": 10.484, "beta": 103.27}, "sites": [["Rb", "8f", 0.0787, 0.2409, 0.4355], ["Mn", "4c", 0.25, 0.25, 0], ["Mn", "4e", 0, 0.7459, 0.25], ["O", "8f", 0.2365, 0.3232, 0.198], ["H", "8f", 0.1819, 0.4174, 0.2008], ["H", "8f", 0.2039, 0.1127, 0.7486], ["F", "8f", 0.0701, 0.4578, 0.6853], ["F", "8f", 0.073, 0.0518, 0.6899], ["F", "8f", 0.1046, 0.2457, 0.9383], ["F", "8f", 0.2503, 0.0216, 0.5381]], "relaxed_in": "r²SCAN+U (U = 1.7 eV on Mn)", "starting_structure": "a calculated one from the Materials Project"}, "values": {"static_permittivity": 5.95, "electronic_permittivity": 2.2, "ionic_permittivity": 3.75, "refractive_index": 1.48, "principal_refractive_indices": [1.454, 1.497, 1.499], "birefringence": 0.045, "reflectance_below_the_gap": 0.038, "electronic_polarisability_Å3_per_formula_unit": 7.79, "static_permittivity_tensor": [[6.03, 0, -0.28], [0, 5.26, 0], [-0.28, 0, 6.55]], "electronic_permittivity_tensor": [[2.24, 0, 0.02], [0, 2.24, 0], [0.02, 0, 2.12]], "born_charges_e": [{"site": "Rb", "mean": 1.26, "tensor": [[1.24, 0, -0.02], [0, 1.35, -0.03], [0.04, -0.01, 1.19]]}, {"site": "Mn1", "mean": 2.98, "tensor": [[2.96, 0.02, 0.18], [-0.02, 3.25, -0.02], [0.35, -0.08, 2.73]]}, {"site": "Mn2", "mean": 2.96, "tensor": [[3.07, 0, 0.09], [0, 3.02, 0], [-0.09, 0, 2.79]]}, {"site": "O", "mean": -1.0, "tensor": [[-1.19, 0.12, 0.01], [0.2, -0.7, -0.14], [0.09, -0.13, -1.12]]}, {"site": "H1", "mean": 0.59, "tensor": [[0.91, -0.32, 0.03], [-0.36, 0.53, -0.01], [-0.11, 0.04, 0.34]]}, {"site": "H2", "mean": 0.53, "tensor": [[0.82, 0.1, 0.21], [-0.02, 0.31, 0.03], [0.2, 0.05, 0.46]]}, {"site": "F1", "mean": -1.11, "tensor": [[-1.25, -0.55, 0.13], [-0.52, -1.22, 0.22], [0.19, 0.25, -0.84]]}, {"site": "F2", "mean": -1.06, "tensor": [[-1.22, 0.33, 0.06], [0.34, -1.08, -0.22], [0.02, -0.2, -0.87]]}, {"site": "F3", "mean": -1.14, "tensor": [[-1.56, 0, -0.53], [0.02, -0.64, -0.02], [-0.53, -0.02, -1.22]]}, {"site": "F4", "mean": -1.05, "tensor": [[-0.75, 0.06, -0.02], [0.05, -1.69, -0.19], [-0.03, -0.23, -0.71]]}], "infrared_active_frequencies_cm-1": [46, 53, 57, 79, 81, 89, 92, 95, 96, 107, 116, 132, 151, 160, 168, 170, 177, 181, 208, 212, 219, 230, 243, 250, 257, 262, 272, 278, 283, 298, 306, 316, 355, 370, 405, 451, 453, 473, 523, 569, 572, 588, 611, 623, 732, 738, 769, 782, 1629, 1636, 3526, 3534, 3585, 3586], "permittivity_that_each_adds": [0.02, 0.0, 0.64, 0.02, 0.11, 0.59, 0.15, 0.03, 0.06, 0.21, 0.04, 0.02, 0.04, 0.01, 0.01, 0.02, 0.01, 0.02, 0.1, 0.03, 0.02, 0.04, 0.01, 0.07, 0.24, 0.38, 0.01, 0.04, 0.0, 0.0, 0.0, 0.06, 0.08, 0.0, 0.01, 0.05, 0.0, 0.24, 0.01, 0.0, 0.11, 0.06, 0.05, 0.01, 0.03, 0.03, 0.03, 0.01, 0.0, 0.0, 0.0, 0.0, 0.0, 0.01], "other_optical_frequencies_cm-1": [44, 53, 59, 68, 73, 75, 83, 89, 94, 95, 103, 112, 125, 128, 142, 165, 178, 194, 200, 202, 214, 226, 229, 247, 250, 273, 276, 285, 288, 298, 306, 391, 392, 402, 468, 521, 554, 562, 562, 574, 596, 713, 736, 769, 793, 1631, 1639, 3530, 3536, 3585, 3588], "highest_polar_longitudinal_frequency_cm-1": 3621}, "ground_state": {"method": "r²SCAN+U", "program": "dft", "energy_above_hull_meV_per_atom": 0, "magnetic_order": "ferrimagnetic"}, "notes_on_the_results": {"notes": ["Of the 3.75 that the ions add to the mean permittivity, 0.64 comes from the vibration at 57 cm⁻¹ (kinetic energy 34% Rb, 30% F, 24% Mn and 12% O), 0.59 from that at 89 cm⁻¹ (53% Rb, 26% F and 12% Mn) and 0.38 from that at 262 cm⁻¹ (56% F, 25% Mn and 16% O). The polar vibrations' mean frequency, weighted by what each adds and taken over inverse squares, is 101 cm⁻¹.", "The lowest optical vibration's kinetic energy is 50% Rb and 42% F, and the highest one's 93% H.", "The structure's symmetry forbids piezoelectricity.", "For comparison, the crystal was relaxed again and calculated wholly in PBEsol, with a U of 3.9 eV on Mn. Its volume there is 1.0% smaller. Its gap on the k-mesh is then 1.92 eV. That gives a mean electronic permittivity of 2.42 and a static one of 6.72, with the lowest vibration at 41 cm⁻¹. That relaxation, and any run in PBEsol with phonons or Berry phases, count in this record's times, but not in its values.", "The remaining notes are on the crystal's structure and ground state.", "Its opposed Mn moments are equal, as in an antiferromagnet, and it counts as ferrimagnetic only because no symmetry relates their sites."]}, "run_times": {"this_property": ["r²SCAN+U finite-difference Γ-point phonons with their ground state (36 atoms, 30 k-points, spin-polarised): 14 min on 16 vCPUs (AMD EPYC).", "r²SCAN+U single point with Berry-phase polarisation, 55 runs (36 atoms, 75 k-points, spin-polarised): 25 to 70 s each on 16 vCPUs (AMD EPYC), summing to 51 min.", "HSE06 single point (36 atoms, 15 k-points, spin-polarised): 5.8 min on 16 vCPUs (AMD EPYC).", "HSE06 DFPT permittivity and Born charges with their ground state (36 atoms, 15 k-points, further k-points of its own for the field's response, spin-polarised): 6.8 min on 32 vCPUs (AMD EPYC).", "PBEsol+U single point, 2 runs (36 atoms, 24 k-points, spin-polarised): 23 to 25 s each on 4 vCPUs (AMD EPYC).", "PBEsol+U single point (36 atoms, 100 k-points, spin-polarised): 21 s on 16 vCPUs (AMD EPYC).", "PBEsol+U search for the lowest filling of the orbitals (36 atoms, 9 k-points, spin-polarised, light settings): 19 s on 4 vCPUs (AMD EPYC).", "PBEsol+U relaxation (36 atoms, 24 k-points, spin-polarised, 11 steps): 32 s on 16 vCPUs (AMD EPYC).", "PBEsol+U single point with band energies, 2 runs (36 atoms, 100 k-points, spin-polarised): 32 s (bands at 34 k-points) and 39 s (bands at 51 k-points) on 16 vCPUs (AMD EPYC).", "PBEsol+U DFPT Γ-point phonons, permittivity and Born charges with their ground state (36 atoms, 30 k-points, further k-points of its own for the field's response, spin-polarised): 3.6 min on 16 vCPUs (AMD EPYC).", "Together these used 24 vCPU-hours."]}}